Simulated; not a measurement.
{"formula": "Cu6Au2Ga", "space_group": "C2/m", "property": "Bader charges", "method": {"name": "r²SCAN, with Bader's analysis of the density", "program": "our DFT code", "known_error": "In our tests on over 100 crystals, our DFT code's and VASP's mean charges of an element differed by 0.01 e in the median, and by about 0.3 e at most, in perchlorates, where our DFT code's match a calculation with all the electrons."}, "notes": ["A Bader charge is not an oxidation state: in a salt it's usually smaller, and in an alloy it also counts how the atoms share the space.", "Our own script averages the atoms' charges, and gives any maximum of the density on a bond between two like atoms of a non-metal or metalloid to those atoms.", "Electrons between the atoms, as in an electride, count as an atom's unless the density has a maximum there.", "The values leave out spin–orbit coupling."], "structure": {"cell": {"a": 7.659, "b": 4.979, "c": 6.598, "beta": 103.25}, "sites": [["Cu", "4i", 0.2489, 0, 0.4931], ["Cu", "8j", 0.0342, 0.2541, 0.6871], ["Au", "4i", 0.318, 0, 0.9133], ["Ga", "2a", 0, 0, 0]], "relaxed_in": "r²SCAN", "starting_structure": "a calculated one from the Alexandria database"}, "values": {"mean_charges_e": {"Cu": 0.06, "Au": -0.46, "Ga": 0.55}, "mean_basin_volumes_Å3": {"Cu": 12.0, "Au": 19.1, "Ga": 12.6}}, "ground_state": {"method": "r²SCAN", "program": "our DFT code", "energy_above_hull_meV_per_atom": 75, "magnetic_order": "none"}, "run_times": {"this_property": ["Our DFT code, r²SCAN single point with Bader charges (9 atoms, 726 k-points): 22 s on 16 vCPUs (AMD EPYC)."]}}